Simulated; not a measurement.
{"formula": "Na2PbNpS4", "space_group": "P2/m", "property": "orbital make-up of the electronic states", "method": {"name": "r²SCAN, with Löwdin's projections of the states", "program": "our DFT code", "known_error": "In our tests on 61 crystals, our DFT code and VASP agreed within 0.05 eV on a centre and 1 point on a share nine times in ten, but another choice of orbitals often changes a share by 10 to 60% of itself, and typically moves a centre by 0.1 eV, or by 0.3 for an early metal's d and 0.7 for a metal's p."}, "notes": ["Our DFT code projects the states on free atoms' orbitals, made orthogonal by Löwdin's method, and our own script averages over energy, so counts and shares are approximate.", "A shell's centre is the mean energy of the middle 80% of its filled states, over all its element's atoms, and its marks are the means around their 10% and 90% points. Its count includes its share of the bonds, so a formally empty shell has one too.", "Energies are from the valence-band top, and states are counted down to −12 eV, or −17 for Pb 6s, Pb 6p, Np 6d and S 3p. A shell may have gaps between its marks, so its centre is a mean and needn't be a level. Weight in a distant band can pull a mark far out, and the centre too.", "In reality the 5f states of Np are much changed by spin–orbit coupling and by correlation, which are left out, so their figures are only a rough guide.", "The shares of the highest filled and the lowest empty state are means over any states that are degenerate with them. Those within 0.3 eV can differ, since a flatter band nearby can outweigh that state.", "The rest of the states lies in shells that aren't named, such as most elements' outer s, or in no orbital, as between the atoms. Most metals' empty p shells aren't projected on, so their neighbours' counts and shares take in part of that weight.", "The d shell of Np is wide enough to take in part of the neighbours' states, so its weight in the filled states can be too high.", "These states are calculated without spin–orbit coupling, which would split Pb 6p.", "The remaining notes are on the crystal's structure and ground state.", "A partly filled 5f shell has several states in r²SCAN, and a calculation can end in one that is up to 0.1 eV per atom above the lowest, with another gap and another ranking of the magnetic orders.", "The ground state's moments on neptunium are the spins alone, without the orbital moments that spin–orbit coupling brings. The real moments on neptunium, and their order, may be quite different, or they may vanish.", "r²SCAN puts the filled 5f levels of neptunium too high and the empty ones too low, so the real gap may be much wider than r²SCAN's.", "r²SCAN can choose the wrong magnetic order, or give one to a crystal that really has none."], "caution": "The crystal's structure or ground state is in some doubt; see the notes after the results.", "values": {"filled_shells": {"Pb 6s": {"electrons_per_atom": 1.9, "centre_eV": -6.53, "lower_mark_eV": -9.3, "upper_mark_eV": -0.7}, "Pb 6p": {"electrons_per_atom": 1.5, "centre_eV": null, "lower_mark_eV": null, "upper_mark_eV": -1.9}, "Np 6d": {"electrons_per_atom": 2.3, "centre_eV": null, "lower_mark_eV": null, "upper_mark_eV": -1.5}, "Np 5f": {"electrons_per_atom": 3.9, "centre_eV": -1.08, "lower_mark_eV": -2.2, "upper_mark_eV": -0.4}, "S 3p": {"electrons_per_atom": 4.7, "centre_eV": -2.29, "lower_mark_eV": -3.6, "upper_mark_eV": -1.1}}, "shares_within_0.3_eV_of_the_valence_band_top_percent": {"S 3p": 56, "Np 5f": 24, "Pb 6s": 13, "Np 6d": 3, "Pb 6p": 1, "the rest": 2}, "shares_within_0.3_eV_of_the_conduction_band_bottom_percent": {"Np 5f": 81, "S 3p": 13, "Np 6d": 2, "Pb 6p": 1, "the rest": 3}, "shares_of_the_highest_filled_state_percent": {"S 3p": 63, "Np 5f": 18, "Pb 6s": 16, "the rest": 3}, "shares_of_the_lowest_empty_state_percent": {"Np 5f": 85, "S 3p": 8, "Np 6d": 4, "Pb 6p": 1, "Pb 6s": 1, "the rest": 2}}, "structure": {"cell": {"a": 6.979, "b": 4.083, "c": 7.219, "beta": 109.43}, "sites": [["Na", "1a", 0, 0, 0], ["Na", "1f", 0, 0.5, 0.5], ["Pb", "1e", 0.5, 0.5, 0], ["Np", "1g", 0.5, 0, 0.5], ["S", "2m", 0.2662, 0, 0.7258], ["S", "2n", 0.2698, 0.5, 0.2739]], "relaxed_in": "r²SCAN", "starting_structure": "a calculated one from the Alexandria database"}, "ground_state": {"method": "r²SCAN", "program": "our DFT code", "energy_above_hull_meV_per_atom": 20, "magnetic_order": "antiferromagnetic", "kind_of_order_is_decided_in_this_method": false}, "notes_on_the_results": {"notes": ["Part of Pb 6p lies far down, among the s bands, which pull its lower mark down to −12.0 eV, and can pull its centre too, which comes out at −4.13 eV, so neither is given as a value.", "Part of Np 6d lies far down, among the s bands, which pull its lower mark down to −12.2 eV, and can pull its centre too, which comes out at −4.46 eV, so neither is given as a value.", "The remaining notes are on the crystal's structure and ground state.", "The magnetic order is undecided, since the lowest states are too close to rank with confidence.", "The gap depends on the order: in r²SCAN and on the same k-points, another state, with a net moment of 3.0 μB per formula unit, has a gap that is 0.13 eV narrower."]}, "run_times": {"this_property": ["Our DFT code, r²SCAN single point with density of states (16 atoms, 84 k-points, 490-point k-mesh for the density of states, spin-polarised): 3.2 min on 16 vCPUs (Intel Xeon)."]}}